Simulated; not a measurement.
{"formula": "WPd2Pt3", "space_group": "P2/m", "property": "Bader charges", "method": {"name": "r²SCAN, with Bader's analysis of the density", "program": "our DFT code", "known_error": "In our tests on over 100 crystals, our DFT code's and VASP's mean charges of an element differed by 0.01 e in the median, and by about 0.3 e at most, in perchlorates, where our DFT code's match a calculation with all the electrons."}, "notes": ["Sites are numbered by element in the order of the structure's list, and are given only where an element's atoms differ by 0.05 e or more.", "A Bader charge is not an oxidation state: in a salt it's usually smaller, and in an alloy it also counts how the atoms share the space.", "Our own script averages the atoms' charges, and gives any maximum of the density on a bond between two like atoms of a non-metal or metalloid to those atoms.", "Electrons between the atoms, as in an electride, count as an atom's unless the density has a maximum there.", "The values leave out spin–orbit coupling."], "values": {"mean_charges_e": {"W": 1.17, "Pd": 0.02, "Pt": -0.4}, "charges_of_unlike_sites_e": {"Pt1": -0.48, "Pt2": -0.36}, "mean_basin_volumes_Å3": {"W": 13.0, "Pd": 14.2, "Pt": 16.5}}, "structure": {"cell": {"a": 4.843, "b": 2.768, "c": 6.771, "beta": 91}, "sites": [["W", "1a", 0, 0, 0], ["Pd", "2m", 0.3305, 0, 0.3307], ["Pt", "1e", 0.5, 0.5, 0], ["Pt", "2n", 0.1577, 0.5, 0.6745]], "relaxed_in": "r²SCAN", "starting_structure": "a calculated one from the Alexandria database"}, "ground_state": {"method": "r²SCAN", "program": "our DFT code", "energy_above_hull_meV_per_atom": 46, "magnetic_order": "none"}, "run_times": {"this_property": ["Our DFT code, r²SCAN single point with Bader charges (6 atoms, 900 k-points): 76 s on 4 vCPUs (Intel Xeon)."]}}